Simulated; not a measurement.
{"title": "Co-reactant's ligand exchange, on α-cristobalite SiO₂(101) with 4.9 single silanols per nm²: first Ni(dmap)₂ binds at O–H and loses dmap as Hdmap; and in this step H₂O replaces the grafted group's dmap with OH, releasing Hdmap", "sort": "co-reactant's ligand exchange", "process": "Steps of this sort occur in a co-reactant's half-cycle of atomic layer deposition. These molecules and this surface are one of many combinations that were calculated for comparison, and need not be a working process.", "equation": "O–Ni(dmap)* + H₂O → O–Ni(OH)* + Hdmap", "notation": "A star marks what is bound to the surface. The atoms before a grafted atom count the surface's hydrogens that its ligands have taken, and it may be bonded to more. dmap is 1-dimethylamino-2-propoxo.", "surface": "α-cristobalite SiO₂(101) with 4.9 single silanols per nm², carrying the product of O–H* + Ni(dmap)₂ → O–Ni(dmap)* + Hdmap. As first prepared, its Ni atom was bonded to one O of the face's own", "molecules": ["Ni(dmap)₂, bis(1-dimethylamino-2-propoxo)nickel", "H₂O, water", "Hdmap, 1-dimethylamino-2-propanol"], "series": [{"series": "on α-cristobalite SiO₂(101) with 4.9 single silanols per nm²: first M(dmap)₂ binds at O–H and loses dmap as Hdmap; and in this step H₂O replaces the grafted group's dmap with OH, releasing Hdmap", "what_changes": "the central atom M", "here": "Ni"}, {"series": "on α-cristobalite SiO₂(101) with 4.9 single silanols per nm²: first NiL₂ binds at O–H and loses L as HL; and in this step H₂O replaces the grafted group's L with OH, releasing HL", "what_changes": "the ligand L", "here": "dmap"}], "method": {"slab": "The slab was cut from the bulk crystal, with two sheets of tetrahedra. Its lowest layers are held at the bulk's places, and their cut bonds are capped with H. Its top was annealed with the learned potential PET-MAD-S 1.6, and r²SCAN+rVV10 then chose among several forms. The cell has r²SCAN+rVV10's own lattice constants. For this record DFT relaxed all but the 40 held atoms of the slab's 131 (NiSi₃₂C₅H₂₇NO₆₅), in a periodic cell of 12.86 by 12.86 Å at 99° (1.63 nm²) that is 27.5 Å high.", "dft": "Plane-wave PAW DFT in our DFT code, with a cutoff of 540 eV (around which the plane waves fade out), the Γ point alone, Gaussian smearing of 0.01 eV and a dipole correction. Each gas is one molecule in a box, at the same cutoff. Structures were converged on r²SCAN+rVV10's own forces, to 0.03 eV/Å unless a doubt says otherwise, by our optimiser, in which a learned potential only chooses the next point. Each energy is then a single point with a search for lower electronic states, magnetic ones included. The values in HSE06-D3(BJ), rev-vdW-DF2, RPBE and ωB97M-V are such single points on r²SCAN+rVV10's structures, and not those methods' own minima or saddles. RPBE has no dispersion term, so can put a state that dispersion binds, as it does a large adsorbed molecule, far too high.", "search": "Paths were searched with the potential PET-MAD (PET-MAD-S 1.6, learned from r²SCAN without spin), with D3(BJ) added. From 3 choices of reacting atoms it relaxed 194 poses with the bonds half made, tried to climb from 32 of them to saddles, and drove the bonds from 20 other starts, and found 34 paths, repeats included. The choices were of these sorts: at the grafted Ni, with the molecule's hydrogen going straight to the dmap; at the grafted Ni, with the molecule's proton passed on by an OH bonded to one Si. A second learned potential made 159 further searches for saddles and relaxed 200 poses of the adsorbed gas. The path that is given began as the second potential's proposal. 6 of the lowest paths were then tried in DFT. The record gives one that runs downhill from the gas if there is one, and otherwise the lowest, preferring those without side reactions. Each saddle has a negative curvature in DFT, and was followed down on both sides. A lower path, or another reaction altogether, may exist. Any barrier between the gas and the path's start wasn't searched for in DFT.", "zero_point_terms": "They are harmonic, from the vibrations of 20 atoms at and around the reacting bonds, with all the others held. Each is for r²SCAN+rVV10's own states, and needn't suit a method whose value is between others. None is given for a value whose free molecule isn't wholly among those atoms.", "warnings": "The optimiser's points go through the program's interface for dynamics, which can warn of a trajectory's energy whenever the search jumps to an unrelated structure. A real change of electronic state at a given structure shows against its single point, and is then listed as a doubt."}, "known_errors": ["This sort of step missed our check against measurements. Against 4 measured apparent activation energies, of silanes with silica's OH and of water with Al–CH₃, with zero-point terms added, r²SCAN+rVV10 was off by 0.27 eV on average (31% of their mean size), and too low in 2. On the same structures the error was 0.26 eV (30%) in HSE06-D3(BJ), 0.28 eV (33%) in rev-vdW-DF2, 0.48 eV (56%) in RPBE. Of 5 differences over 0.3 eV between those cases, r²SCAN+rVV10 had the right sign in 3, and was off by 0.45 eV (55%) on average. One reference was measured in supercritical CO₂, and one is our slope through two measured rates. No barrier of a metal precursor, or on a nitride, was checked. As a rough test of energies, one molecule's ligand exchanges in r²SCAN+rVV10 released this share of a whole cycle's measured heat, which includes the film's condensation: 72% for Al₂O₃.", "In 97 random steps of this kind, searched with one potential, a second search with twice the tries found a path more than 0.1 eV lower, or one with no barrier, in 16, where barriers averaged 0.9 eV. Three slower ones hadn't ended, and neither search can find a mechanism that wasn't among its routes.", "On our structures, mostly of non-metals, VASP's single points repeated 133 of r²SCAN+rVV10's barriers to 0.008 eV on average (1% of their mean size), and 159 reaction energies to 0.012 eV (1%). A finer k-mesh moved such values by under 0.01 eV on average (under 1%), and by 0.17 eV at most.", "Energies are electronic ones, extrapolated to no smearing, with no zero-point, thermal or entropy terms and no spin–orbit coupling. They hold for this slab and coverage, and the slab's size wasn't varied for this case."], "doubts": ["Some of these results are doubtful; see the notes after them."], "reacting_bonds": {"site_and_mechanism": "at the grafted Ni, with the molecule's hydrogen going straight to the dmap", "bonds_to_form": ["H133–O113", "Ni112–O132"], "bonds_to_break": ["O132–H133"], "bonds_free_to_break_or_stay": ["Ni112–O113", "Ni112–N117"]}, "outcome": "One saddle was found on the path. The path's largest rise is from the adsorbed complex to the products apart.", "values": [{"quantity": "barrier", "definition": "The energy of the saddle less that of the adsorbed complex. The path itself starts 0.44 eV above the latter, and no barrier between those two was calculated.", "eV": {"r²SCAN+rVV10": 0.54, "HSE06-D3(BJ)": 0.56, "rev-vdW-DF2": 0.53, "RPBE": 0.66, "ωB97M-V": 0.5}, "agreement": "The slab's 4 methods with dispersion span 0.06 eV, or 11% of r²SCAN+rVV10's value.", "zero_point_term_to_add_eV": {"r²SCAN+rVV10": -0.12}}, {"quantity": "saddle's energy from the gas", "definition": "The energy of the saddle less that of the reactants apart. It's negative where the saddle lies below the gas's level.", "eV": {"r²SCAN+rVV10": -0.31, "HSE06-D3(BJ)": -0.22, "rev-vdW-DF2": -0.05, "RPBE": 0.31, "ωB97M-V": -0.25}, "agreement": "The slab's 4 methods with dispersion agree on the sign, and span 0.26 eV, or 84% of r²SCAN+rVV10's value. RPBE, without dispersion, has the opposite sign to r²SCAN+rVV10.", "zero_point_term_to_add_eV": {"r²SCAN+rVV10": 0.01}}, {"quantity": "reverse barrier", "definition": "The energy of the saddle less that of the path's end.", "eV": {"r²SCAN+rVV10": 0.03, "HSE06-D3(BJ)": 0.06, "rev-vdW-DF2": 0.02, "RPBE": 0.04, "ωB97M-V": 0.11}, "agreement": "The slab's 4 methods with dispersion span 0.09 eV.", "zero_point_term_to_add_eV": {"r²SCAN+rVV10": -0.09}}, {"quantity": "largest rise", "definition": "Each method's own largest rise from one state to a later one, between the reactants and the products, among the states that it calculated. In r²SCAN+rVV10 it's from the adsorbed complex to the products apart.", "eV": {"r²SCAN+rVV10": 2.09, "HSE06-D3(BJ)": 1.98, "rev-vdW-DF2": 1.77, "RPBE": 0.76, "ωB97M-V": 2.0}, "agreement": "The slab's 4 methods with dispersion span 0.32 eV, or 15% of r²SCAN+rVV10's value."}, {"quantity": "adsorption energy", "definition": "The energy of the adsorbed complex less that of the reactants apart. It's negative where the gas binds, before it reacts. Only places near the reacting sites were searched.", "eV": {"r²SCAN+rVV10": -0.84, "HSE06-D3(BJ)": -0.79, "rev-vdW-DF2": -0.58, "RPBE": -0.35, "ωB97M-V": -0.76}, "agreement": "The slab's 4 methods with dispersion agree on the sign, and span 0.26 eV, or 31% of r²SCAN+rVV10's value. RPBE, without dispersion, has the same sign as r²SCAN+rVV10.", "zero_point_term_to_add_eV": {"r²SCAN+rVV10": 0.13}}, {"quantity": "reaction energy", "definition": "The energy of the products apart less that of the reactants apart. It's negative where the step releases energy. The surface after was relaxed from this path's end, and may not be in its lowest form.", "eV": {"r²SCAN+rVV10": 1.25, "HSE06-D3(BJ)": 1.19, "rev-vdW-DF2": 1.19, "RPBE": 0.41, "ωB97M-V": 1.24}, "agreement": "The slab's 4 methods with dispersion agree on the sign, and span 0.06 eV, or 5% of r²SCAN+rVV10's value. RPBE, without dispersion, has the same sign as r²SCAN+rVV10."}, {"quantity": "reaction energy before anything leaves", "definition": "The energy of the path's end less that of the reactants apart.", "eV": {"r²SCAN+rVV10": -0.34, "HSE06-D3(BJ)": -0.28, "rev-vdW-DF2": -0.07, "RPBE": 0.27, "ωB97M-V": -0.36}, "agreement": "The slab's 4 methods with dispersion agree on the sign, and span 0.29 eV, or 85% of r²SCAN+rVV10's value. RPBE, without dispersion, has the opposite sign to r²SCAN+rVV10.", "zero_point_term_to_add_eV": {"r²SCAN+rVV10": 0.1}}, {"quantity": "desorption energy of what leaves", "definition": "The energy of the products apart less that of the path's end. It includes the surface's relaxation afterwards, and no barrier to it was searched for.", "eV": {"r²SCAN+rVV10": 1.59, "HSE06-D3(BJ)": 1.47, "rev-vdW-DF2": 1.26, "RPBE": 0.14, "ωB97M-V": 1.6}, "agreement": "The slab's 4 methods with dispersion agree on the sign, and span 0.34 eV, or 21% of r²SCAN+rVV10's value. RPBE, without dispersion, has the same sign as r²SCAN+rVV10."}], "rate_constants": {"about": "log₁₀ of rates in s⁻¹ over one saddle at one site, by harmonic transition-state theory. Each takes its method's energies, and r²SCAN+rVV10's quantum vibrations of the atoms that the zero-point terms cover, with those under 50 cm⁻¹ raised to that. The spread is that of the methods with dispersion. It isn't the whole error, since tunnelling, other paths, anharmonic motion and the other atoms' entropy are left out. None is given where a barrier is too low for the theory, or from a molecule that the method binds by under 3kT. They haven't been checked against measurements, and aren't rates of growth or etching.", "tables": [{"of": "From the gas over the saddle. It's for a free site and an ideal gas at 1 Torr, and holds while adsorbed molecules mostly desorb again. None is given where they would mostly fill the site. The products lie above this saddle, so the whole step can be far slower.", "rates": [{"celsius": 100, "log10_per_second": {"r²SCAN+rVV10": null, "HSE06-D3(BJ)": 4.9, "rev-vdW-DF2": 2.5, "RPBE": -2.3, "ωB97M-V": null}}, {"celsius": 200, "log10_per_second": {"r²SCAN+rVV10": null, "HSE06-D3(BJ)": 4.2, "rev-vdW-DF2": 2.3, "RPBE": -1.4, "ωB97M-V": 4.5}}, {"celsius": 300, "log10_per_second": {"r²SCAN+rVV10": 4.5, "HSE06-D3(BJ)": 3.8, "rev-vdW-DF2": 2.2, "RPBE": -0.9, "ωB97M-V": 4.0}, "spread_in_decades": 2.3}, {"celsius": 400, "log10_per_second": {"r²SCAN+rVV10": 4.1, "HSE06-D3(BJ)": 3.5, "rev-vdW-DF2": 2.2, "RPBE": -0.5, "ωB97M-V": 3.7}, "spread_in_decades": 1.9}]}, {"of": "From the adsorbed complex over the saddle. The molecule can desorb instead, so this doesn't rank gases by how readily they react. The products lie above this saddle, so the whole step can be far slower.", "rates": [{"celsius": 100, "log10_per_second": {"r²SCAN+rVV10": 6.8, "HSE06-D3(BJ)": 6.4, "rev-vdW-DF2": 6.9, "RPBE": 5.2, "ωB97M-V": 7.2}, "spread_in_decades": 0.8}, {"celsius": 200, "log10_per_second": {"r²SCAN+rVV10": 8.0, "HSE06-D3(BJ)": 7.7, "rev-vdW-DF2": 8.1, "RPBE": 6.8, "ωB97M-V": 8.4}, "spread_in_decades": 0.7}, {"celsius": 300, "log10_per_second": {"r²SCAN+rVV10": 8.8, "HSE06-D3(BJ)": 8.6, "rev-vdW-DF2": 8.9, "RPBE": 7.8, "ωB97M-V": 9.1}, "spread_in_decades": 0.5}, {"celsius": 400, "log10_per_second": {"r²SCAN+rVV10": 9.4, "HSE06-D3(BJ)": 9.2, "rev-vdW-DF2": 9.4, "RPBE": 8.5, "ωB97M-V": 9.7}, "spread_in_decades": 0.5}]}]}, "notes": ["The path was built on another form of the surface, to which the potential relaxed it. In DFT that lies 0.10 eV above the prepared one, whose place it takes as the reference.", "The search met a form of the surface 0.10 eV below the one that it began from, and energies count from the lower. A state that doesn't share that form may be too high by about as much.", "A separate search over sites and conformers found no product of this equation alone that lies more than 0.05 eV below this path's.", "HSE06-D3(BJ)'s values are less sure, since the program warned of the saddle and the adsorbed complex (dispersion reference change).", "rev-vdW-DF2's values are less sure, since the program warned of the surface before the step (changed spin).", "In rev-vdW-DF2 the atoms' moments differ much from r²SCAN+rVV10's in the surface before the step."], "states": {"about": "All of these are r²SCAN+rVV10's, unless a key names another method. An atom's number is its place in the cell, and a bonded neighbour is any atom within about 1.3 times the sum of the covalent radii, which at a saddle can be a mere contact. Energies count from the surface before the step, with any arriving gas far away. An imaginary wavenumber is from DFT's curvature along a direction that the optimiser's model gave, so its size is a lower limit. Stiff vibrations are the harmonic ones above 1300 cm⁻¹, of the atoms around the reacting bonds alone. Atoms' moments are Hirshfeld's. A slab's gap and edges are those of the whole thin slab at its k-points, surface states and underside included, so they aren't the material's own. Where a molecule has no bound empty level, its LUMO is a state of its box. The dipole is the whole cell's, and is positive where its positive end is on top.", "in_order": [{"state": "the surface before the step", "is": "a minimum", "lengths_Å": {"Ni112–O113": 1.84, "Ni112–N117": 2.08}, "bonded_neighbours_Å": {"Ni112": "O98 1.84, O113 1.84, N117 2.08", "O113": "C114 1.42, Ni112 1.84", "N117": "C119 1.47, C118 1.47, C116 1.48, Ni112 2.08"}, "bader_charges_e": {"Ni112": 1.21, "O113": -1.15, "N117": -1.05}, "moments_muB": {"cell": 2.0, "Ni112": 1.61, "O113": 0.13}, "gap_eV": {"r²SCAN+rVV10": 1.77, "HSE06-D3(BJ)": 4.08}, "band_edges_from_the_vacuum_eV": {"r²SCAN+rVV10": {"highest_filled": -5.35, "lowest_empty": -3.58}, "HSE06-D3(BJ)": {"highest_filled": -6.49, "lowest_empty": -2.41}}, "dipole_e_Å": 0.77}, {"state": "the arriving gas", "is": "a molecule of H₂O", "lengths_Å": {"O132–H133": 0.96}, "stiff_vibrations_per_cm": [1642, 3811, 3913], "bonded_neighbours_Å": {"O132": "H133 0.96, H134 0.96", "H133": "O132 0.96"}, "bader_charges_e": {"O132": -1.13, "H133": 0.57}, "homo_lumo_gap_eV": {"r²SCAN+rVV10": 7.22, "HSE06-D3(BJ)": 7.97}}, {"state": "the adsorbed complex", "is": "a minimum off the path, the lowest that was found with the gas whole, which may lie at another site", "energy_eV": -0.84, "lengths_Å": {"O132–H133": 0.98, "O132–Ni112": 2.06, "H133–O105": 1.79}, "bonded_neighbours_Å": {"O105": "H109 0.99, Si82 1.63", "Ni112": "O98 1.87, O113 1.91, O132 2.06, N117 2.04", "O132": "H134 0.97, H133 0.98, Ni112 2.06", "H133": "O132 0.98"}, "bader_charges_e": {"O105": -1.5, "Ni112": 1.24, "O132": -1.2, "H133": 0.64, "sum over the atoms from the gas": 0.06}, "moments_muB": {"cell": 2.0, "Ni112": 1.68}, "gap_eV": {"r²SCAN+rVV10": 2.36, "HSE06-D3(BJ)": 4.59}, "dipole_e_Å": 0.79}, {"state": "the path's start", "is": "a minimum", "energy_eV": -0.4, "lengths_Å": {"H133–O113": 1.67, "Ni112–O132": 2.13, "O132–H133": 1.01, "Ni112–O113": 1.96, "Ni112–N117": 2.11}}, {"state": "the saddle", "is": "a saddle", "energy_eV": -0.31, "lengths_Å": {"H133–O113": 1.17, "Ni112–O132": 2.02, "O132–H133": 1.25, "Ni112–O113": 2.06, "Ni112–N117": 2.11}, "angles_deg": {"O132–H133–O113": 148, "Ni112–O113–H133": 71, "H133–O132–Ni112": 71, "O113–Ni112–O132": 69, "N117–Ni112–O132": 101}, "imaginary_wavenumber_per_cm": 543, "bonded_neighbours_Å": {"Ni112": "O98 1.86, O132 2.02, O113 2.06, N117 2.11", "O113": "H133 1.17, C114 1.44, Ni112 2.06", "N117": "C119 1.47, C118 1.48, C116 1.48, Ni112 2.11", "O132": "H134 0.96, H133 1.25, Ni112 2.02", "H133": "O113 1.17, O132 1.25"}, "bader_charges_e": {"Ni112": 1.27, "O113": -1.18, "N117": -1.04, "O132": -1.22, "H133": 0.63}, "moments_muB": {"cell": 2.0, "Ni112": 1.66}, "gap_eV": {"r²SCAN+rVV10": 2.82, "HSE06-D3(BJ)": 5.06}, "dipole_e_Å": 0.99}, {"state": "the path's end", "is": "a minimum", "energy_eV": -0.34, "lengths_Å": {"H133–O113": 1.02, "Ni112–O132": 1.96, "O132–H133": 1.56, "Ni112–O113": 2.13, "Ni112–N117": 2.12}, "bonded_neighbours_Å": {"Ni112": "O98 1.86, O132 1.96, O113 2.13, N117 2.12", "O113": "H133 1.02, C114 1.45, Ni112 2.13", "N117": "C119 1.47, C118 1.48, C116 1.48, Ni112 2.12", "O132": "H134 0.96, Ni112 1.96", "H133": "O113 1.02"}, "bader_charges_e": {"Ni112": 1.27, "O113": -1.18, "N117": -1.04, "O132": -1.23, "H133": 0.64}, "moments_muB": {"cell": 2.0, "Ni112": 1.67}, "gap_eV": {"r²SCAN+rVV10": 2.75, "HSE06-D3(BJ)": 5.05}, "dipole_e_Å": 0.98}, {"state": "the surface after the step", "is": "a minimum", "lengths_Å": {"Ni112–O132": 1.81}, "stiff_vibrations_per_cm": [3821], "bonded_neighbours_Å": {"Ni112": "O98 1.78, O132 1.81, O105 2.06", "O132": "H134 0.96, Ni112 1.81"}, "bader_charges_e": {"Ni112": 1.23, "O132": -1.17}, "moments_muB": {"cell": 2.0, "Ni112": 1.65, "O132": 0.14, "O98": 0.13}, "gap_eV": {"r²SCAN+rVV10": 2.36, "HSE06-D3(BJ)": 4.81}, "band_edges_from_the_vacuum_eV": {"r²SCAN+rVV10": {"highest_filled": -7.05, "lowest_empty": -4.69}, "HSE06-D3(BJ)": {"highest_filled": -8.36, "lowest_empty": -3.55}}, "dipole_e_Å": 0.2}, {"state": "the leaving gas", "is": "a molecule of C₅H₁₃NO", "lengths_Å": {"H133–O113": 0.97}, "bonded_neighbours_Å": {"O113": "H133 0.97, C114 1.42", "N117": "C118 1.45, C119 1.45, C116 1.46", "H133": "O113 0.97"}, "bader_charges_e": {"O113": -1.14, "N117": -1.05, "H133": 0.57}, "homo_lumo_gap_eV": {"r²SCAN+rVV10": 5.38, "HSE06-D3(BJ)": 5.8}}]}, "structures": {"about": "Positions in Å of the reacting groups and the atoms that hold them, with the vacuum along +z. The slab is periodic in its plane, so two bonded atoms may be printed a cell apart. The minima and saddles are r²SCAN+rVV10's.", "the path's start": "O98 1.54 11.40 13.79; Ni112 0.43 12.34 14.96; O113 -1.18 13.25 15.61; C114 -2.06 12.41 16.35; C115 -3.52 12.74 16.08; C116 -1.79 10.95 16.00; N117 -0.33 10.67 16.00; C118 -0.09 9.37 15.34; C119 0.20 10.59 17.37; H120 -1.88 12.57 17.43; H121 -3.72 13.79 16.28; H122 -4.17 12.13 16.71; H123 -3.77 12.54 15.03; H124 -2.31 10.27 16.69; H125 -2.15 10.76 15.00; H126 0.98 9.18 15.28; H127 -0.57 8.56 15.90; H128 -0.50 9.38 14.33; H129 1.28 10.48 17.33; H130 -0.06 11.49 17.92; H131 -0.22 9.73 17.90; O132 1.09 13.55 16.59; H133 0.10 13.73 16.56; H134 1.30 13.16 17.44", "the saddle": "O98 1.60 11.40 13.76; Ni112 0.60 12.36 15.00; O113 -1.20 13.18 15.63; C114 -2.01 12.24 16.36; C115 -3.48 12.44 16.01; C116 -1.58 10.83 16.02; N117 -0.11 10.67 16.05; C118 0.24 9.38 15.42; C119 0.41 10.66 17.42; H120 -1.86 12.44 17.43; H121 -3.79 13.46 16.24; H122 -4.10 11.75 16.58; H123 -3.65 12.25 14.95; H124 -2.06 10.10 16.69; H125 -1.91 10.60 15.00; H126 1.32 9.28 15.36; H127 -0.18 8.55 16.00; H128 -0.17 9.33 14.41; H129 1.50 10.63 17.40; H130 0.09 11.56 17.95; H131 0.03 9.78 17.97; O132 0.90 13.66 16.53; H133 -0.33 13.59 16.31; H134 1.20 13.38 17.39", "the path's end": "O98 1.62 11.38 13.78; Ni112 0.67 12.36 15.06; O113 -1.22 13.13 15.63; C114 -2.05 12.15 16.31; C115 -3.48 12.29 15.86; C116 -1.51 10.77 15.98; N117 -0.04 10.67 16.11; C118 0.39 9.38 15.55; C119 0.37 10.73 17.52; H120 -1.97 12.35 17.38; H121 -3.87 13.28 16.09; H122 -4.11 11.55 16.37; H123 -3.57 12.11 14.79; H124 -2.00 10.01 16.61; H125 -1.76 10.53 14.94; H126 1.48 9.33 15.54; H127 -0.01 8.55 16.16; H128 0.03 9.27 14.53; H129 1.46 10.66 17.58; H130 0.07 11.68 17.97; H131 -0.07 9.91 18.09; O132 0.98 13.65 16.50; H133 -0.56 13.55 16.29; H134 1.50 13.43 17.27"}, "notes_on_the_results": {"doubts": ["The path's start lies 0.44 eV above the adsorbed complex. No path up to it was converged, so a higher saddle may lie there. Or a much easier way may start from that complex."]}, "run_times": ["search for the lowest product with the learned potential PET-MAD and D3(BJ), 2 runs (134 to 151 atoms): 629 to 867 s each on 16 vCPUs (AMD EPYC).", "first guesses at the step's saddles with the learned potential PET-MAD and D3(BJ), 2 runs (134 to 151 atoms): 623 to 759 s each on 16 vCPUs (AMD EPYC).", "relaxations with a learned potential, and not DFT, 3 runs (114 to 134 atoms): 33 to 48 s each on one shared H100.", "checks of the proposed structures with the learned potential PET-MAD and D3(BJ), 3 runs (134 to 151 atoms): 118 to 680 s each on 8 vCPUs (AMD EPYC, Intel Xeon).", "r²SCAN+rVV10 relaxation in our DFT code, with the learned potential PET-MAD choosing the steps, 28 runs (112 to 134 atoms): 32 to 1,341 s each on 16 vCPUs (AMD EPYC, Intel Xeon).", "r²SCAN+rVV10 single point in our DFT code, with a search for lower electronic states, 29 runs (112 to 134 atoms): 43 to 563 s each on 16 vCPUs (AMD EPYC, AMD EPYC 9755, Intel Xeon, Intel Xeon 6975P-C).", "r²SCAN+rVV10 relaxation of a molecule in our DFT code, with the learned potential PET-MAD choosing the steps (39 atoms): 80 s on 16 vCPUs (Intel Xeon).", "r²SCAN+rVV10 single point of a molecule in our DFT code, with a search for lower electronic states (39 atoms): 86 s on 16 vCPUs (AMD EPYC).", "search for the step's paths with the learned potential PET-MAD and D3(BJ) (134 atoms): 6,298 s on 16 vCPUs (AMD EPYC).", "searches for saddles and their ends with a learned potential, and not DFT, 3 runs (134 atoms): 40 to 296 s each on one shared H100.", "turning groups about their bonds, with no energies: 3 s on 4 vCPUs (AMD EPYC).", "r²SCAN+rVV10 relaxation of a molecule in our DFT code, with the learned potential PET-MAD choosing the steps, 3 runs (3 to 20 atoms): 12 to 142 s each on 8 vCPUs (AMD EPYC, Intel Xeon).", "r²SCAN+rVV10 single point of a molecule in our DFT code, with a search for lower electronic states, 3 runs (3 to 20 atoms): 15 to 69 s each on 8 vCPUs (AMD EPYC, AMD EPYC 9755, Intel Xeon).", "r²SCAN+rVV10 search for saddles and their ends in our DFT code, with the learned potential PET-MAD choosing the steps (134 atoms): 11,305 s on 16 vCPUs (Intel Xeon).", "rev-vdW-DF2 single point of a molecule in our DFT code, with a search for lower electronic states, 2 runs (3 to 20 atoms): 11 to 47 s each on 8 vCPUs (AMD EPYC, Intel Xeon).", "RPBE single point of a molecule in our DFT code, with a search for lower electronic states, 2 runs (3 to 20 atoms): 6 to 23 s each on 8 vCPUs (AMD EPYC, Intel Xeon).", "HSE06-D3(BJ) single point of a molecule in our DFT code, with a search for lower electronic states, 2 runs (3 to 20 atoms): 12 to 52 s each on 8 vCPUs (AMD EPYC, AMD EPYC 9755).", "ωB97M-V single point of a molecule in our DFT code, with a search for lower electronic states, 2 runs (3 to 20 atoms): 34 to 182 s each on 8 vCPUs (AMD EPYC, Intel Xeon).", "rev-vdW-DF2 single point in our DFT code, with a search for lower electronic states (131 atoms): 384 s on 16 vCPUs (Intel Xeon).", "RPBE single point in our DFT code, with a search for lower electronic states (131 atoms): 122 s on 16 vCPUs (Intel Xeon 6975P-C).", "HSE06-D3(BJ) single point in our DFT code, with a search for lower electronic states (131 atoms): 1,113 s on 16 vCPUs (Intel Xeon).", "ωB97M-V single point in our DFT code, with a search for lower electronic states (131 atoms): 2,181 s on 16 vCPUs (AMD EPYC).", "rev-vdW-DF2 single points on 4 structures in our DFT code, with a search for lower electronic states (134 atoms): 614 s on 16 vCPUs (Intel Xeon Platinum 8488C).", "RPBE single points on 4 structures in our DFT code, with a search for lower electronic states (134 atoms): 335 s on 16 vCPUs (Intel Xeon).", "HSE06-D3(BJ) single points on 4 structures in our DFT code, with a search for lower electronic states (134 atoms): 1,535 s on 16 vCPUs (AMD EPYC).", "a run of our DFT code that needed more memory (134 atoms): 2,160 s on 16 vCPUs (AMD EPYC).", "ωB97M-V single points on 4 structures in our DFT code, with a search for lower electronic states (134 atoms): 264 s on one H100.", "r²SCAN+rVV10 force constants by finite differences in our DFT code, 5 runs (114 to 134 atoms): 1,016 to 4,830 s each on 16 vCPUs (Intel Xeon, Intel Xeon 6975P-C).", "r²SCAN+rVV10 force constants by finite differences in our DFT code, 2 runs (3 to 20 atoms): 35 to 827 s each on 8 vCPUs (AMD EPYC, Intel Xeon)."]}